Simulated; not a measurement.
{"formula": "V6Mn2Al", "space_group": "C2/m", "property": "Bader charges", "method": {"name": "r²SCAN, with Bader's analysis of the density", "program": "our DFT code", "known_error": "In our tests on over 100 crystals, our DFT code's and VASP's mean charges of an element differed by 0.01 e in the median, and by about 0.3 e at most, in perchlorates, where our DFT code's match a calculation with all the electrons."}, "notes": ["A Bader charge is not an oxidation state: in a salt it's usually smaller, and in an alloy it also counts how the atoms share the space.", "Our own script averages the atoms' charges, and gives any maximum of the density on a bond between two like atoms of a non-metal or metalloid to those atoms.", "Electrons between the atoms, as in an electride, count as an atom's unless the density has a maximum there.", "The remaining notes are on the crystal's structure and ground state.", "r²SCAN can give a metal moments that are too large, or that the real one lacks, and can choose the wrong order."], "values": {"mean_charges_e": {"V": 0.24, "Mn": -0.8, "Al": 0.15}, "mean_basin_volumes_Å3": {"V": 12.5, "Mn": 15.6, "Al": 13.1}}, "structure": {"cell": {"a": 9.364, "b": 3.006, "c": 8.967, "beta": 108.85}, "sites": [["V", "4i", -0.0033, 0, 0.3315], ["V", "4i", 0.3229, 0, 0.113], ["V", "4i", 0.3359, 0, 0.4473], ["Mn", "4i", 0.3309, 0, 0.7704], ["Al", "2a", 0, 0, 0]], "relaxed_in": "r²SCAN", "starting_structure": "a calculated one from the Alexandria database"}, "ground_state": {"method": "r²SCAN", "program": "our DFT code", "energy_above_hull_meV_per_atom": 77, "magnetic_order": "antiferromagnetic"}, "run_times": {"this_property": ["Our DFT code, r²SCAN single point with Bader charges (18 atoms, 480 k-points, spin-polarised): 89 s on 16 vCPUs (AMD EPYC)."]}}